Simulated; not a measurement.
{"title": "La dissolved in NiSi", "series": ["Guests in NiSi, on the Ni site", "Guests in NiSi, on the Si site", "La in silicides, on a metal's site", "La in silicides, on a non-metal's site"], "method": "Plane-wave PAW DFT in our DFT code, in a neutral periodic cell of the ideal crystal, of fixed size, at 0 K, with no zero-point energy or spin–orbit coupling. The learned potential PET-MAD-S 1.6 proposed starting structures, and gives none of the values. r²SCAN relaxed them with quicker settings: a 2×2×2 k-mesh, a smearing of 0.2 eV, coarser grids, larger cores for a host's late metals, and plane waves that fade out around 390 eV. r²SCAN's energies are single points at those structures, on a 6×6×6 mesh (interpolated from a coarser one) with that cutoff at 510 eV and a search for lower electronic and magnetic states, and are extrapolated from a smearing of 0.1 eV to none. PBEsol, RPBE and optB86b-vdW gave single points on the coarse mesh, with spin only where r²SCAN has moments and with those structures stretched to each one's own lattice, and take r²SCAN's correction for the mesh.", "definitions": "A solution energy is that of putting one guest atom in the crystal, and is positive where that costs energy. The guest comes from double hexagonal close-packed La. A removed host atom goes to a reservoir at either of two limits. Each is where the host meets that pure element (face-centred cubic Ni; diamond-cubic Si) or, if that comes first, where the other element's vacancies cost nothing. Each method has its own limits, which are named as in r²SCAN. These are outer bounds, which ignore antisites, the host's other compounds and any that the guest would form. A relaxation volume is by how much the defect would swell the crystal at a fixed shape (which the bulk modulus also assumes), from the cell's pressure. The strain energy is roughly what that swelling would take off the solution energy, and hasn't been taken off. A route's highest saddle includes the making of any vacancy, and so is its activation energy in equilibrium, along its easiest direction. Routes and sites that aren't listed aren't compared, and may be lower.", "known_errors": "These solution energies haven't been checked against measurements. In compounds, activation energies were on average 51% off the measured ones, and 9 of 10 were too high. That misses our mark for the values. In tests, a final mesh 1.6 times as dense moved 9 solution energies by 0.03 eV on average (0.9% of their size, and 0.06 eV at most). Cells of twice the size moved 15 solution energies by 0.05 eV on average (1.4% of their size, and 0.19 eV at most). VASP in our DFT code's place moved 9 solution energies by 0.01 eV on average (0.3% of their size, and 0.03 eV at most).", "doubts": ["Some of these results are doubtful; see the notes after them."], "host": {"name": "NiSi", "structure": "MnP type", "space_group": "Pnma (62)", "r²SCAN lattice constants, Å": [5.113, 3.343, 5.57], "r²SCAN bulk modulus, GPa": 182, "supercell": "96 sites, at least 11.14 Å from their images", "formation energy, eV per atom": {"r²SCAN": -0.47, "PBEsol": -0.59, "RPBE": -0.46, "optB86b-vdW": -0.49}, "r²SCAN mean Bader charges, e": {"Ni": -0.53, "Si": 0.53}, "r²SCAN chemical potentials, in eV from the pure elements'": {"Ni-rich": {"Ni": 0.0, "Si": -0.95}, "Si-rich": {"Ni": -0.95, "Si": 0.0}}}, "sites": {"on the Ni site": {"solution energy, eV": {"against pure Ni": {"r²SCAN": 4.91, "PBEsol": 4.94, "RPBE": 4.31, "optB86b-vdW": 4.55}, "Ni-rich": {"r²SCAN": 4.91, "PBEsol": 4.94, "RPBE": 4.31, "optB86b-vdW": 4.55}, "Si-rich": {"r²SCAN": 3.97, "PBEsol": 3.76, "RPBE": 3.39, "optB86b-vdW": 3.57}}, "agreement": "r²SCAN, PBEsol, RPBE and optB86b-vdW put its value against pure Ni from 4.31 to 4.94 eV, a spread of 13% of r²SCAN's value.", "in r²SCAN": {"guest's nearest atoms' distances, Å": {"Ni": [2.6, 2.68, 2.69, 3.29, 3.36, 3.36], "Si": [2.75, 2.75, 2.75, 2.93, 2.94, 3.06, 3.22, 3.28, 3.28]}, "guest's Bader charge, e": 1.17, "guest's Bader volume, Å³": 17.8, "guest's moment, μB": 0.0, "relaxation volume, Å³": 27.8, "those distances in the perfect crystal, Å": {"Si": [2.26, 2.31, 2.31, 2.36, 2.39, 2.39], "Ni": [2.65, 2.65, 2.69, 2.69]}, "guest's distance from the site, Å": 0.81, "largest move of a host atom, Å": 1.75, "strain energy of the fixed cell, eV": 0.38, "atoms around the guest (x y z from it, Å)": "Ni 2.17 0.00 -1.44; Ni -0.61 1.92 1.77; Ni -0.61 -1.93 1.77; Si 0.35 1.75 -2.08; Si 0.35 -1.76 -2.08; Si 0.63 0.00 2.68; Si -2.31 -1.81 0.09; Si -2.31 1.81 0.09; Si -1.38 0.00 -2.73; Si -1.70 0.00 2.74; Si 2.87 -1.58 0.06; Si 2.88 1.57 0.07; Ni -3.08 0.00 -1.15; Ni -0.61 3.25 -0.59; Ni -0.61 -3.25 -0.59"}}, "on the Si site": {"solution energy, eV": {"against pure Si": {"r²SCAN": 2.66, "PBEsol": 2.78, "RPBE": 2.31, "optB86b-vdW": 2.31}, "Ni-rich": {"r²SCAN": 1.71, "PBEsol": 1.6, "RPBE": 1.38, "optB86b-vdW": 1.33}, "Si-rich": {"r²SCAN": 2.66, "PBEsol": 2.78, "RPBE": 2.31, "optB86b-vdW": 2.31}}, "agreement": "r²SCAN, PBEsol, RPBE and optB86b-vdW put its value against pure Si from 2.31 to 2.78 eV, a spread of 18% of r²SCAN's value.", "in r²SCAN": {"guest's nearest atoms' distances, Å": {"Ni": [2.55, 2.55, 2.63, 2.64, 2.66, 2.71, 3.21], "Si": [2.91, 2.91, 3.05, 3.06, 3.18, 3.18]}, "guest's Bader charge, e": 1.23, "guest's Bader volume, Å³": 17.1, "guest's moment, μB": 0.0, "relaxation volume, Å³": 20.8, "those distances in the perfect crystal, Å": {"Ni": [2.26, 2.31, 2.31, 2.36, 2.39, 2.39], "Si": [2.65, 2.65]}, "guest's distance from the site, Å": 0.25, "largest move of a host atom, Å": 0.39, "strain energy of the fixed cell, eV": 0.22, "atoms around the guest (x y z from it, Å)": "Ni 1.06 2.01 -1.14; Ni 1.06 -2.02 -1.14; Ni -1.78 1.90 -0.38; Ni -1.78 -1.91 -0.38; Ni -1.82 -0.01 1.93; Ni 0.89 0.00 2.56; Si 1.89 1.79 1.29; Si 1.88 -1.80 1.29; Si -2.63 0.00 -1.55; Si 2.57 -0.01 -1.67; Si -0.73 -1.75 -2.55; Si -0.73 1.75 -2.55; Ni 0.84 0.00 -3.10; Si -0.03 3.33 0.31; Si -0.03 -3.34 0.31"}}}, "compared": {"Ni-rich": {"lowest of these sites": {"r²SCAN": "Si site", "PBEsol": "Si site", "RPBE": "Si site", "optB86b-vdW": "Si site"}, "each route's highest saddle over the guest on its lowest site, or in a pair with a vacancy where that lies lower, eV": {"by Si vacancies": {"r²SCAN": 1.61, "PBEsol": 1.63, "RPBE": 1.53, "optB86b-vdW": 1.57}}, "such a pair's depth under the lowest site, with its vacancy paid for and with no clusters, eV": {"on Si sites": {"r²SCAN": 1.41, "PBEsol": 1.15, "RPBE": 1.3, "optB86b-vdW": 1.12}}}, "Si-rich": {"lowest of these sites": {"r²SCAN": "Si site", "PBEsol": "Si site", "RPBE": "Si site", "optB86b-vdW": "Si site"}, "each route's highest saddle over the guest on its lowest site, or in a pair with a vacancy where that lies lower, eV": {"by Si vacancies": {"r²SCAN": 1.61, "PBEsol": 1.66, "RPBE": 1.53, "optB86b-vdW": 1.57}}, "such a pair's depth under the lowest site, with its vacancy paid for and with no clusters, eV": {"on Si sites": {"r²SCAN": 0.47, "PBEsol": -0.03, "RPBE": 0.38, "optB86b-vdW": 0.14}}}}, "notes_on_the_results": {"doubts": ["In r²SCAN the guest and a vacancy on the Si sites still attract by 0.41 eV when 4.51 Å apart. If that comes from the cell's size, that site's solution, binding and activation energies are off by up to as much.", "The route by Si vacancies has doubts, which its own record lists."]}, "run_times": ["r²SCAN relaxation of the perfect supercell, in our DFT code (96 atoms): 26 s on 16 vCPUs (AMD EPYC).", "r²SCAN single points at the full cutoff, on the fine mesh with a search for lower electronic states, and on the coarse mesh, in our DFT code (96 atoms): 934 s on 16 vCPUs (AMD EPYC).", "single points in PBEsol, RPBE, optB86b-vdW, in our DFT code (96 atoms): 66 s on 8 vCPUs (AMD EPYC).", "relaxations of a reference crystal or molecule in each functional, in our DFT code, 8 runs (1 to 8 atoms): 6 to 66 s each on 8 vCPUs (AMD EPYC).", "a search for single sites' forms with the learned potential PET-MAD-S 1.6, which only proposes structures, 2 runs (96 atoms): 109 to 114 s each on 4 vCPUs (AMD EPYC, Intel Xeon).", "r²SCAN relaxations of one site, in our DFT code, 2 runs (96 atoms): 23 to 30 s each on 8 vCPUs (AMD EPYC).", "r²SCAN single points at the full cutoff, on the fine mesh with a search for lower electronic states, and on the coarse mesh, in our DFT code, 2 runs (96 atoms): 36 to 39 s each on one H100.", "single points in PBEsol, RPBE, optB86b-vdW, in our DFT code, 2 runs (96 atoms): 12 to 16 s each on one H100."]}